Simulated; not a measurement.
{"property": "capture of carriers at a defect's level", "host": "crystalline InGaZnO₄, with Ga and Zn ordered in rows", "formula": "InGaZnO4", "space_group": "P2/m", "defect": "Li on a site of Zn next to a vacancy of O", "symbol": "Li_Zn–v_O", "level": "(0/-1)", "lies_on": "site 4 of O's 4 kinds (3 In and 1 Zn at a mean 2.12 Å in the crystal)", "series": ["Capture at the levels of Li_Zn–v_O in crystalline InGaZnO₄, with Ga and Zn ordered in rows", "Capture at the (0/-1) level of Li_Zn in crystalline InGaZnO₄, with Ga and Zn ordered in rows, alone and with a neighbouring defect", "Capture at the (0/-1) level of v_O in crystalline InGaZnO₄, with Ga and Zn ordered in rows, alone and with a neighbouring defect"], "method": "Every value is calculated by DFT, and not measured, in our plane-wave PAW DFT code. Each is under its method's name: the screened hybrid HSE06; DD-r²SCAN, which is r²SCAN with a share of 1/ε∞ = 0.247 of unscreened exact exchange; the middle-range hybrid HISS; or plain r²SCAN, whose gap is too narrow. The cell has 168 sites, on r²SCAN's lattice, with one mean-value k-point and smooth cutoffs centred on 510 eV (HSE06 and HISS) and 540 eV (DD-r²SCAN and r²SCAN). Each charge's start came from a search of many sites, shapes and spins in r²SCAN and HSE06, on an earlier build. HSE06 relaxed those starts. To find two states that a downhill path joins, one charge's structure is then given the other charge and relaxed. Each method relaxed both states at those spins, and followed each along the line through the minima, with closed shells kept unpolarised. Lower electronic states were searched for at both minima's structures, and not at the other points. The points take a looser SCF tolerance than the default, which moved a test's energy by under 0.2 meV. Where the carrier leaves its orbital on the defect, the difference of the two curves is extended as a straight line. Levels have Kumagai and Oba's correction (Phys. Rev. B 89, 195205), and count from that method's own band edges. The ions beyond the cell are added, as a second vibration that a point charge displaces, to the relaxation energies, Huang–Rhys factors, light, barriers and cross-sections. Cross-sections follow Alkauskas, Yan and Van de Walle (Phys. Rev. B 90, 075202), on each method's anharmonic curves. All take HSE06's electron–phonon coupling with the bands within 26 meV of the edge, uncorrected for the cell's charge, and a point charge's Sommerfeld factor at HSE06's harmonic mean mass. That analysis is by our own code. There is no spin–orbit coupling, dispersion term, vibrational entropy or narrowing of the gap by vibrations.", "lab_check": {"result": "This kind missed most of the marks that were set before it was compared with measurements. Only its levels passed. The figures are HSE06's, mostly for Si, Ge and GaN, and no gate oxide or silicon nitride was checked.", "levels": "Passed in HSE06 and DD-r²SCAN, and missed in the other two. 55 of 57 were found, and missed by 0.13 eV on average (10% of the gap), and by up to 0.67. DD-r²SCAN's missed by 0.13, HISS's by 0.18 and r²SCAN's by 0.28. Differences within a host missed by 0.14 eV, which is 90% of their mean size, though those over 0.2 eV had the right sign in 93% of pairs. The only three in oxides (Ga₂O₃ and ZnO) were all about 0.4 eV too shallow (34 to 71% of their depth). HSE06's gaps of GaN and AlN are 8% too narrow, and the other hybrids' 5 to 16% too wide. Oxides' gaps may be further off.", "relaxation_energies": "Missed. 20 were too large by 0.17 eV on average (53% of the measured mean), as an offset and not a factor, and the other hybrids' were larger still. In GaN about 0.07 eV of that comes from how the measured ones are defined. Changes within a host were good to 28%, and those over 0.1 eV had the right sign in 96% of pairs. Ten phonon energies were 37% too low, largely as they leave out the ions beyond the cell.", "light": "Missed. All 16 energies were too low, by 0.45 eV on average (17%; DD-r²SCAN's missed by 12% and HISS's by 11%) and by up to 1.3 in ZnO, though changes over 0.2 eV within a host all had the right sign. Ten widths in GaN were within 11% on average, but their order was unreliable.", "cross_sections": "Missed badly. 30 of 44 got a value. The 16 that release under three times their relaxation energy were off by a median factor of 10, and by up to 10⁵. The other 14 were off by a median factor of about 6,000, and by up to 10¹⁰ or more, nearly all too low, as were all 7 at attractive centres.", "barriers": "Missed. The cross-sections' own had a value for only 11, which missed by 0.02 eV on average, or as much as their size. Of the 16 classical barriers on the curves, 8 were under 0.1 eV, and the rest were 0.12 to 2.3 eV. So a high barrier or a small cross-section here doesn't show that the real capture is slow."}, "known_error": "A random sample, of 69 levels of 25 defects, was repeated in HSE06 in a cell about twice as large, at one k-point. In gaps over 2 eV the levels moved by 0.3% of the gap on average, the relaxation energies by 1.5% of their mean and the barriers by 5% of theirs. In narrower gaps those were 1.3%, 7% and 27%, the last mostly in a few cases. Cross-sections typically moved under twofold, but at worst by over 10⁵ (in Ge). By the later, fuller set of those repeats, about one in nine distances between the minima, and one in seven Huang–Rhys factors, moved by 10% or more. Searching 26 crossings in all coordinates changed their barriers by about 20% of their mean, and lowered 5 by over 0.1 eV. In a small cell, VASP's HSE06 repeated 172 sums of the two relaxation energies to 0.3% of their mean in the wider gaps, and to 0.5% in the narrower. In one more it ended in another electronic state, and was 55% higher. A barrier that rests on an extended curve is rough. Searching 61 defects again, with three times the random moves, found a lower state at 7 of their 183 stable charges (4%).", "definitions": "Q is the mass-weighted distance along the straight line from the higher charge's minimum (x = 0) to the lower's (x = 1). A charge's relaxation energy is its energy at the other's structure above its own minimum. Its phonon energy is from the cell's curvature along Q about that minimum, and its Huang–Rhys factor counts the phonons in its relaxation. A barrier on the curves is the least classical energy at which the two states meet, with the carrier at its band's edge. Tunnelling or a crossing off the line can make a real activation energy far lower, and a repulsive centre's field adds to it. Marcus's is (released − λ)²/4λ, for the mean relaxation energy λ, where the two are within twofold. A capture is inverted if it releases more than the final charge's relaxation energy. Light's energies are vertical ones, between the level and that band's edge. They're given where they lie in the gap and both charges keep the carrier on the defect, and don't show that it glows. A width is at half height, for a Gaussian. It takes one vibration along the line for all those in the cell, and so is narrower than they would give wherever soft and stiff ones both take part. A cross-section is for direct capture by many phonons alone, into one final structure, and is the coefficient over √(3kT/m), with the density-of-states mass. It leaves out capture through excited or hydrogen-like states, other vibrations, Auger capture and light, so a real one can be far larger. The carrier is taken to be in its band, though many oxides trap holes by themselves. A host's atom between the sites, with an empty site beside it, has sometimes just swung aside by about 1 Å, with its bonds whole. A small v is a vacancy.", "notes_with_values_in_HSE06_unless_they_name_another_method": ["Some of these results are doubtful; see the notes after them."], "band_gap_eV": {"HSE06": 3.02, "DD-r²SCAN": 4.08, "HISS": 4.04, "r²SCAN": 1.79}, "level_above_valence_band_eV": {"HSE06": 2.86, "DD-r²SCAN": 3.51, "HISS": 3.53, "r²SCAN": 1.88}, "distance_between_the_minima_u½Å": {"HSE06": 3.72, "DD-r²SCAN": 3.67, "HISS": 3.82, "r²SCAN": 3.53}, "longest_move_of_an_atom_Å": {"HSE06": 0.19, "DD-r²SCAN": 0.19, "HISS": 0.2, "r²SCAN": 0.18}, "part_of_each_relaxation_energy_from_ions_beyond_the_cell_eV": 0.26, "states": [{"charge": 0, "net_spin_μB": 1, "structure_in_HSE06": "One Li lies 0.39 Å from a 5-fold site of Zn, with 4 O at 1.92 to 2.00 Å. A 4-fold site of O is empty, 2.37 Å from the Li.", "relaxation_energy_eV": {"HSE06": 0.98, "DD-r²SCAN": 1.04, "HISS": 1.14, "r²SCAN": 0.85}, "phonon_energy_meV": {"HSE06": 20, "DD-r²SCAN": 21, "HISS": 21, "r²SCAN": 19}, "Huang_Rhys_factor": {"HSE06": 40.0, "DD-r²SCAN": 41.0, "HISS": 45.0, "r²SCAN": 35.0}}, {"charge": -1, "net_spin_μB": 0, "structure_in_HSE06": "One Li lies 0.35 Å from a 5-fold site of Zn, with 4 O at 1.92 to 2.04 Å. A 4-fold site of O is empty, 2.33 Å from the Li.", "relaxation_energy_eV": {"HSE06": 0.77, "DD-r²SCAN": 0.85, "HISS": 0.94, "r²SCAN": 0.65}, "phonon_energy_meV": {"HSE06": 21, "DD-r²SCAN": 22, "HISS": 22, "r²SCAN": 19}, "Huang_Rhys_factor": {"HSE06": 28.0, "DD-r²SCAN": 31.0, "HISS": 34.0, "r²SCAN": 24.0}}], "electron_capture": {"reaction": "Li_Zn–v_O(0) + e⁻ → Li_Zn–v_O(-1)", "centre": "neutral", "energy_released_eV": {"HSE06": 0.16, "DD-r²SCAN": 0.57, "HISS": 0.51, "r²SCAN": -0.09}, "barrier_on_the_curves_eV": {"DD-r²SCAN": 0.03, "HISS": 0.06}, "Marcus's_barrier_eV": {"HSE06": 0.15, "DD-r²SCAN": 0.04, "HISS": 0.07, "r²SCAN": 0.24}, "absorbed_light_that_frees_the_carrier_eV": {"HSE06": 1.14, "DD-r²SCAN": 1.62, "HISS": 1.66, "r²SCAN": 0.75}, "direct_multiphonon_cross_section_at_300_K_cm²": {"HSE06": 1.2e-15, "DD-r²SCAN": 1.7e-13, "HISS": 4.4e-14, "r²SCAN": 1.5e-17}, "its_range_among_the_hybrids_in_decades": 2.2, "in_HSE06": {"coupling_eV_per_u½Å": 0.16, "coupling_taken_at": "Li_Zn–v_O(-1)", "Sommerfeld_factor_at_300_K": 1.0, "coefficient_at_300_K_cm³_per_s": 2.9e-08, "cross_section_cm²": {"150 K": 5.9e-17, "450 K": 4.2e-15}, "its_activation_energy_near_300_K_eV": 0.09}}, "hole_capture": {"reaction": "Li_Zn–v_O(-1) + h⁺ → Li_Zn–v_O(0)", "centre": "attractive", "energy_released_eV": {"HSE06": 2.86, "DD-r²SCAN": 3.51, "HISS": 3.53, "r²SCAN": 1.88}, "barrier_rests_on_an_extended_curve_in": "r²SCAN", "Marcus's_barrier_eV": {"HSE06": 1.13, "DD-r²SCAN": 1.73, "HISS": 1.49, "r²SCAN": 0.43}, "emitted_light_eV": {"HSE06": 1.88, "DD-r²SCAN": 2.46, "HISS": 2.39, "r²SCAN": 1.04}, "its_width_at_0_K_eV": {"HSE06": 0.44, "DD-r²SCAN": 0.45, "HISS": 0.47, "r²SCAN": 0.42}, "doubts_on_the_cross_section": "An attractive centre often captures much faster through its hydrogen-like states.", "direct_multiphonon_cross_section_at_300_K_cm²": {"HSE06": "under 1e-24", "DD-r²SCAN": "under 1e-24", "HISS": "under 1e-24", "r²SCAN": 8e-19}, "in_HSE06": {"coupling_eV_per_u½Å": 0.0017, "coupling_taken_at": "Li_Zn–v_O(0)", "Sommerfeld_factor_at_300_K": 18.0}}, "agreement_between_methods": {"the_level_lies": {"in the gap's upper half": "HSE06, DD-r²SCAN and HISS", "outside the gap": "r²SCAN"}, "the_lower_barrier_on_the_curves_is": {"the electron's": "HSE06, DD-r²SCAN, HISS and r²SCAN"}, "the_electron's_capture_is": {"not inverted": "HSE06, DD-r²SCAN, HISS and r²SCAN"}, "the_hole's_capture_is": {"inverted": "HSE06, DD-r²SCAN, HISS and r²SCAN"}, "range_of_λ_among_the_hybrids_as_percent_of_its_mean": 18}, "atoms_in_HSE06": {"orbital_that_takes_the_carrier": "By Löwdin's projections at x = 0.5 and one k-point, which can make like atoms differ, it has 16% on In1 (mostly p), 13% on In3 (mostly p), 13% on In2 (mostly p), 7% on O5 (mostly p), 6% on O7 (mostly p) and 6% on O6 (mostly p), and 7% on the half of the atoms that is furthest from the defect.", "bonds_and_near_distances_that_change_most_Å_from_0_to_-1": ["In3–In1 3.390 → 3.134", "In2–In1 3.386 → 3.149", "In2–In3 3.402 → 3.178", "Zn2–O12 2.331 → 2.424", "In1–O8 2.128 → 2.219", "Zn1–O11 2.328 → 2.403", "O10–Zn3 2.380 → 2.306", "O7–In1 2.191 → 2.264", "In3–O9 2.128 → 2.201"], "shortest_distances_between_a_vacancy's_neighbours_Å": ["In–In 3.39 → 3.13 (3.32 in the perfect crystal)", "In–In 3.39 → 3.15 (3.32 in the perfect crystal)", "In–In 3.40 → 3.18 (3.30 in the perfect crystal)", "In–Li 3.93 → 3.71 (3.57 in the perfect crystal)", "In–Li 3.93 → 3.74 (3.54 in the perfect crystal)", "In–Li 3.92 → 3.76 (3.54 in the perfect crystal)"], "columns": "atom | place at x = 0, in Å from the defect's middle | move to x = 1, in Å | moments at x = 0 and 1, in μB | Bader charges likewise", "nearest_atoms": ["Li1 | 0.01 0.01 1.19 | 0.00 0.00 -0.05 | 0.03 0.00 | 0.89 0.89", "O1 | 1.70 -0.90 1.19 | 0.01 0.00 0.01 | 0.01 0.00 | -1.38 -1.39", "O2 | 0.08 1.92 1.19 | -0.01 0.01 0.01 | 0.01 0.00 | -1.38 -1.39", "O3 | -1.68 -0.97 1.02 | -0.02 -0.01 0.02 | 0.01 0.00 | -1.39 -1.39", "O4 | 0.09 0.05 3.19 | 0.00 0.00 -0.01 | 0.00 0.00 | -1.36 -1.37", "In1 | -1.69 -0.97 -2.22 | 0.13 0.08 0.12 | 0.17 0.00 | 1.72 1.49", "In2 | 1.70 -0.98 -2.21 | -0.11 0.06 0.07 | 0.15 0.00 | 1.76 1.62", "In3 | 0.00 1.97 -2.22 | -0.01 -0.14 0.09 | 0.14 0.00 | 1.76 1.60", "O5 | 1.64 0.95 -3.14 | 0.06 0.03 -0.06 | 0.07 0.00 | -1.29 -1.30", "O6 | -1.63 0.94 -3.29 | -0.06 0.04 -0.07 | 0.06 0.00 | -1.32 -1.33", "O7 | 0.00 -1.88 -3.29 | 0.01 -0.06 -0.07 | 0.06 0.00 | -1.32 -1.33", "O8 | -3.31 -1.91 -3.22 | 0.07 0.05 0.05 | 0.00 0.00 | -1.31 -1.31", "O9 | 0.03 3.85 -3.20 | 0.00 -0.08 0.04 | 0.00 0.00 | -1.31 -1.31", "O10 | -1.61 -0.93 -5.44 | 0.00 0.00 -0.07 | 0.00 0.00 | -1.34 -1.34", "Zn1 | 0.01 3.83 -5.19 | 0.00 -0.03 0.05 | 0.00 0.00 | 1.36 1.35", "Zn2 | -3.33 -1.93 -5.21 | 0.02 0.02 0.06 | 0.00 0.00 | 1.36 1.35", "Zn3 | -1.68 -0.97 -7.82 | 0.00 0.00 0.01 | 0.00 0.00 | 1.35 1.35", "O11 | -0.06 3.77 -7.52 | 0.00 0.01 -0.03 | 0.00 0.00 | -1.34 -1.34", "O12 | -3.40 -1.96 -7.54 | -0.01 0.00 -0.03 | 0.00 0.00 | -1.34 -1.34"]}, "curves_in_HSE06": {"columns": "x | Q in u½Å | the cell's energy in eV above its own minimum, of Li_Zn–v_O(0) | of Li_Zn–v_O(-1). Brackets mark a point that the curve leaves out, as one charge's electrons are changing their state there or before it, and a dash one that wasn't obtained.", "points": ["-2.50 | -9.30 | 2.675 | –", "-1.99 | -7.40 | 1.570 | (2.480)", "-1.06 | -3.93 | 0.506 | (1.350)", "-0.46 | -1.69 | 0.118 | (0.872)", "0.00 | 0.00 | 0.000 | 0.505", "0.25 | 0.93 | 0.041 | 0.314", "0.50 | 1.86 | 0.171 | 0.153", "0.75 | 2.79 | 0.395 | 0.041", "1.00 | 3.72 | 0.716 | 0.000", "1.47 | 5.46 | 1.587 | 0.169", "1.87 | 6.95 | 2.604 | 0.620", "2.28 | 8.48 | (3.877) | 1.415", "2.71 | 10.05 | (5.227) | 2.614"]}, "host_crystal": {"primitive_cell_Å": ["6.6346 0.0248 0.0275", "-1.6479 2.8543 0.0000", "1.6985 0.9806 8.6074"], "supercell_matrix": [[-2, -3, 1], [0, 3, -1], [-1, -3, -1]], "nearest_image_Å": 13.2, "means_over_directions_in_r²SCAN": {"optical_permittivity": 4.05, "static_permittivity": 11.9, "mean_longitudinal_optical_phonon_meV": 70}, "masses_of_one_band_and_valley_in_HSE06": {"electron": {"density_of_states": 0.25, "harmonic_mean": 0.25}, "hole": {"density_of_states": 2.1, "harmonic_mean": 1.7}}}, "notes_on_the_results": {"notes_with_values_in_HSE06_unless_they_name_another_method": ["Li_Zn–v_O(0) is never the lowest charge (a negative U), by at least 0.03 eV: +1 and -1 are equal at 2.89 eV from the valence band's edge.", "In r²SCAN the level lies outside the gap, so one of the two charges would give up its carrier to a band."]}, "run_times": ["HSE06 relaxation and search for lower electronic states in our DFT code, 3 runs (167 atoms): 22 to 26 s each on one H100.", "HSE06 in our DFT code: both charges' relaxations, the points of both curves, and the searches for lower electronic states (167 atoms): 202 s on one H100.", "HSE06 relaxation of the perfect supercell, and band edges in the primitive cell, in our DFT code (168 atoms): 20 s on one H200.", "HSE06 electron–phonon couplings with the band edges in our DFT code (167 atoms): 145 s on one H100.", "DD-r²SCAN in our DFT code: both charges' relaxations, the points of both curves, and the searches for lower electronic states (167 atoms): 243 s on one H100.", "DD-r²SCAN relaxation of the perfect supercell, and band edges in the primitive cell, in our DFT code (168 atoms): 27 s on one H200.", "HISS in our DFT code: both charges' relaxations, the points of both curves, and the searches for lower electronic states (167 atoms): 258 s on one H100.", "HISS relaxation of the perfect supercell, and band edges in the primitive cell, in our DFT code (168 atoms): 41 s on one H200.", "r²SCAN in our DFT code: both charges' relaxations, the points of both curves, and the searches for lower electronic states (167 atoms): 526 s on 32 vCPUs (AMD EPYC).", "r²SCAN relaxation of the perfect supercell, and band edges in the primitive cell, in our DFT code (168 atoms): 18 s on 32 vCPUs (AMD EPYC)."]}